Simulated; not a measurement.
{"material": "ZrO2 with Al on 9.38% of the cation sites and V on 9.38% of the cation sites, stress-free", "series": ["Fluorite oxides with 3 Al on cation sites and 3 V on cation sites, in a cell of 32 formula units, stress-free: the host changes", "ZrO2 with n Al on cation sites and n V on cation sites, in a cell of 32 formula units, stress-free: the number n changes", "ZrO2 with 3 X on cation sites and 3 V on cation sites, in a cell of 32 formula units, stress-free: the element X changes"], "method": "Plane-wave PAW DFT in our DFT code, with static nuclei, in a neutral periodic cell of 32 formula units, Zr26Al3V3O64. Structures were searched with the learned potential PET-MAD, which also proposed the steps, and relaxed on r²SCAN+rVV10's forces at the k-point (¼, ¼, ¼). Values in r²SCAN, PBEsol and LDA are each relaxed again in that functional, on its own lattice, and HSE06's are single points on the r²SCAN+rVV10 structures. Energies, gaps and charges are taken on four k-points that include Γ, after a search for lower electronic states, which also tries spin in the main method, and in the others if the gap is narrow. A gap is between the last filled and the first empty level there, a defect's included. The smooth cutoff is centred at 570 eV, or 510 eV in HSE06. The cell's edges are free and its angles held. The polar phase's long axis is a, its polar and spacer layers alternate along b, and its polar axis is c. Space groups are those of the pure oxides. The starting state was tested for a plateau by relaxing its atoms further, towards 0.001 eV/Å, and then its cell if they moved, and any fall of over 0.5 meV per formula unit was kept. The reversed states and any minimum on a route weren't tested so. The cations are in one fixed quasi-random arrangement. Coordinations are Hoppe's effective ones, with their weighted bond lengths. The dopants' and vacancies' sites aren't searched again in the reversed state, so it can differ in energy. Uniform reversal is a climbing elastic band on which the rows of anions along c are held in step, as is the ions' net shift along a and b. The atoms are otherwise free. A barrier is its top over the starting state. That top wasn't tested for a second unstable direction, so a lower way may lie beside it. The polarisation is half the charge that a reversal moves along c, by Berry phases. Those phases, and the images' and the reversed state's energies, are at (¼, ¼, ¼). The steepest slope is the field along c at which the band's own path would run downhill throughout. Nothing is relaxed in a field, so it only estimates the intrinsic coercive field. Real films switch by nuclei and moving walls, at lower fields.", "known_errors": ["The checks against measurements give mean differences, for r²SCAN+rVV10 unless another method is named. Our marks were set beforehand. A value's is in brackets, and changes between compositions or stresses have to be within 50% of their size, with 80% going the right way.", "The polarisation by the tetragonal route, against spontaneous ones inferred from Y-doped HfO2 films: 12% off on 3 values (mark 20%). This met our marks.", "That polarisation, against √3 times the remanent one of (111) HfO2 films with Ce, Y or Zr: 2.1 times as large on 5 values (mark 20%); the changes are 46% off; 2 of 2 go the right way. This missed our marks. A remanent value counts only the part of a film that is polar and switches.", "The steepest slope of a uniform reversal's energy against its polarisation, on the route where it's least, against the coercive fields along c of (111) HfO2 films with Ce, Y or Zr: 7.7 times as large on 5 values (mark 50%). This missed our marks. Films switch by nuclei and moving walls.", "Barriers have no measured values. Other dopants weren't checked, nor the effects of vacancies or strain.", "VASP's r²SCAN+rVV10 differs by 4% on 22 barriers (of 74 meV per formula unit on average).", "In undoped crystals, on 24 barriers (of 106 meV per formula unit on average), the differences from the RPA are 5% for r²SCAN+rVV10, 7% for r²SCAN, 5% for PBEsol, 9% for LDA and 12% for HSE06.", "The free path is searched twice, the second time harder, and the lower sound one is kept. ", "Our DFT code warns that the Berry phases' mesh is coarse, but 2×2×4 k-points changed 15 polarisations by 0.3% at most.", "Another quasi-random arrangement of the dopants changed 48 uniform barriers by 11% on average, and 37 meV per formula unit at most."], "doubts": ["Some of these results are doubtful; see the notes after them."], "starting_state": {"r²SCAN+rVV10": {"a_b_c_A": [5.293, 5.0, 5.041], "volume_per_cation_site_A3": 33.35, "by_element": {"Al": {"coordination": 4.8, "bond_A": 1.902, "bader_charge_e": 2.59}, "Zr": {"coordination": 6.2, "bond_A": 2.122, "bader_charge_e": 2.69}, "V": {"coordination": 4.5, "bond_A": 1.807, "bader_charge_e": 2.35}, "O": {"coordination": 2.8, "bond_A": 2.049, "bader_charge_e": -1.32}}, "mean_anion_shifts_from_fluorite_A": {"tetragonal_along_a": 0.412, "polar_along_c": 0.174, "antipolar_along_c": 0.252}}, "gap_eV": {"r²SCAN+rVV10": 2.18, "HSE06": 3.33}}, "uniform_reversal": {"by the tetragonal structure": {"motion": "The threefold oxygens go back through their fluorite sites, and the same layers end polar.", "no_band_to_a_reversed_state": "In r²SCAN+rVV10 the reversed state relaxed to a structure nearer to the tetragonal phase. It ended 0.38 Å rms from the pure tetragonal phase, with 4 atoms over 0.7 Å from its sites, and 24% of the way to the monoclinic phase.", "r²SCAN+rVV10": {"tetragonal_minimum": "a distorted one, in which only 38% of the Hf and Zr that could have eight bonds keep them", "anions'_mean_travel_against_the_cations_A": 0.231, "effective_charge_of_an_anion_over_that_travel_e": -1.95, "images": {"charge_switched_uC_per_cm2": [0.0, 6.0, 8.9, 18.1, 27.2, 36.1, 43.2], "energy_meV_per_formula_unit": [0.0, 3.2, 4.6, -1.5, -11.5, -25.9, -33.4], "largest_force_left_eV_per_A": 0.06}}, "top": {"r²SCAN+rVV10": {"a_b_c_A": [5.306, 5.005, 5.032], "volume_per_cation_site_A3": 33.41, "by_element": {"Al": {"coordination": 4.6, "bond_A": 1.892, "bader_charge_e": 2.59}, "Zr": {"coordination": 6.0, "bond_A": 2.113, "bader_charge_e": 2.69}, "V": {"coordination": 4.5, "bond_A": 1.816, "bader_charge_e": 2.36}, "O": {"coordination": 2.7, "bond_A": 2.041, "bader_charge_e": -1.32}}, "mean_anion_shifts_from_fluorite_A": {"tetragonal_along_a": 0.414, "polar_along_c": 0.122, "antipolar_along_c": 0.187}}, "gap_eV": {"r²SCAN+rVV10": 2.21, "HSE06": 3.41}}}, "with the layers changing roles": {"motion": "The spacer layers turn polar as the polar ones turn into spacers. Halfway is the Pbcn structure, or the tetragonal one where the antipolar shift vanishes.", "no_band_to_a_reversed_state": "In r²SCAN+rVV10 the reversed state distorted past our own limits for counting it as that phase, or changed its variant. It ended 0.28 Å rms from the pure polar phase, with 4 atoms over 0.7 Å from its sites, and 30% of the way to the Pbcn phase."}, "across the cation planes": {"motion": "The threefold oxygens go on through a plane of cations, by the Pbcm structure. That moves charge the opposite way to the other two routes.", "no_band_to_a_reversed_state": "In r²SCAN+rVV10 the reversed state relaxed to a structure nearer to the tetragonal phase. It ended 0.38 Å rms from the pure tetragonal phase, with 4 atoms over 0.7 Å from its sites, and 24% of the way to the monoclinic phase."}}, "notes_on_the_results": {"doubts": ["The cell that is listed as the polar phase is strongly distorted, and lies 27% of the way to the tetragonal phase. The other energies count from it.", "In LDA, the polar phase relaxed to a structure nearer to the tetragonal phase. It ended 0.37 Å rms from the pure tetragonal phase, with 4 atoms over 0.7 Å from its sites, and 21% of the way to the polar phase."]}, "run_times": ["tighter r²SCAN+rVV10 relaxations of the phases in our DFT code, 8 runs (96 atoms): 50 to 251 s each on 8 vCPUs (AMD EPYC, Intel Xeon).", "one route's r²SCAN+rVV10 relaxations and elastic bands in our DFT code, with starts and steps from PET-MAD, 3 runs (96 atoms): 294 to 956 s each on 8 vCPUs (AMD EPYC, Intel Xeon).", "r²SCAN+rVV10 single points in our DFT code, with a search for lower electronic states and Bader charges (96 atoms): 3,779 s on 8 vCPUs (Intel Xeon).", "the phases, bands and saddle relaxed again in r²SCAN, in our DFT code, with steps from PET-MAD (96 atoms): 365 s on 8 vCPUs (AMD EPYC).", "tighter r²SCAN relaxations of the phases in our DFT code (96 atoms): 295 s on 8 vCPUs (Intel Xeon).", "r²SCAN single points in our DFT code, with a search for lower electronic states (96 atoms): 491 s on 8 vCPUs (Intel Xeon).", "the phases, bands and saddle relaxed again in PBEsol, in our DFT code, with steps from PET-MAD (96 atoms): 234 s on 8 vCPUs (Intel Xeon).", "tighter PBEsol relaxations of the phases in our DFT code (96 atoms): 145 s on 8 vCPUs (AMD EPYC).", "PBEsol single points in our DFT code, with a search for lower electronic states (96 atoms): 142 s on 8 vCPUs (Intel Xeon).", "the phases, bands and saddle relaxed again in LDA, in our DFT code, with steps from PET-MAD (96 atoms): 401 s on 8 vCPUs (Intel Xeon).", "tighter LDA relaxations of the phases in our DFT code (96 atoms): 105 s on 8 vCPUs (AMD EPYC).", "LDA single points in our DFT code, with a search for lower electronic states (96 atoms): 70 s on 8 vCPUs (Intel Xeon).", "HSE06 single points in our DFT code, with a search for lower electronic states (96 atoms): 1,877 s on 16 vCPUs (Intel Xeon).", "r²SCAN+rVV10 single points in our DFT code, with a search for lower electronic states and Berry phases (96 atoms): 390 s on 8 vCPUs (AMD EPYC)."]}